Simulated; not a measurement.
{"formula": "Rb2InBiH", "space_group": "P2_1/m", "property": "band gap", "method": {"name": "HSE06, without phonons or spin–orbit coupling, but for the values that name the coupling", "program": "dft", "known_error": "In our tests HSE06 closed several narrow gaps, of up to 0.3 eV, and an optical one of 0.75 eV. A zero can also be false where the real crystal has a lower symmetry."}, "caution": "The crystal's structure or ground state is in some doubt; see the notes after the results.", "values": {"band_gap_eV": 0.0, "band_gap_with_spin_orbit_eV": 0.0}, "structure": {"cell": {"a": 7.864, "b": 5.874, "c": 9.232, "beta": 130.23}, "sites": [["Rb", "2e", 0.0076, 0.25, 0.172], ["Rb", "2e", 0.2001, 0.25, 0.7586], ["In", "2e", 0.5686, 0.25, 0.6468], ["Bi", "2e", 0.5572, 0.25, 0.3101], ["H", "2e", 0.8873, 0.25, 0.8235]], "relaxed_in": "r²SCAN+rVV10", "starting_structure": "a calculated one from the Alexandria database"}, "ground_state": {"method": "r²SCAN+rVV10", "program": "dft", "energy_above_hull_meV_per_atom": 59, "band_gap_eV": 0.0, "band_gap_with_spin_orbit_eV": 0.0, "magnetic_order": "none"}, "notes_on_the_results": {"notes": ["When HSE06 is made self-consistent with spin–orbit coupling, there is still no gap.", "The remaining notes are on the crystal's structure and ground state.", "The crystal's relaxation moved far from the starting structure."]}, "run_times": {"this_property": ["HSE06 single point with band energies (10 atoms, 48 k-points, bands at 10 k-points): 21 s on 16 vCPUs (Intel Xeon).", "r²SCAN+SOC single point with band energies (10 atoms, 90 k-points, with a search for the band edges over many further k-points): 26 s on 16 vCPUs (Intel Xeon).", "HSE06+SOC single point with band energies (10 atoms, 48 k-points, bands at 1 k-point): 92 s on 32 vCPUs (Intel Xeon).", "r²SCAN single point (10 atoms, 36 k-points): 12 s on 4 vCPUs (Intel Xeon).", "r²SCAN single point (10 atoms, 294 k-points): 12 s on 16 vCPUs (Intel Xeon).", "r²SCAN single point with band energies (10 atoms, 150 k-points, bands at 216 k-points): 17 s on 16 vCPUs (Intel Xeon).", "Together these used 70 vCPU-minutes."]}}